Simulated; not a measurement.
{"formula": "CuP10", "space_group": "P-1", "property": "point defect", "of": {"defect": "P vacancy", "site": ["P", "2i", 0.1725, 0.1276, 0.0086]}, "method": {"name": "HSE06 supercell at one k-point, with the atoms held where r²SCAN+rVV10 left them after a search in PBEsol, and corrected for its size", "program": "VASP 6.6.1, with our DFT code for the band gap and the permittivities, and pydefect 0.10.1 for the correction"}, "notes": ["The remaining notes are on the crystal's structure and ground state.", "The gap in r²SCAN+rVV10 is typically 20 to 30% too narrow, by our tests."], "caution": "Some of these results are doubtful; see the notes after them.", "values": {"host_band_gap_eV": 1.67, "stable_charges": [1, 0, -1], "transition_levels": [{"charges": "+1/0", "above_valence_band_eV": 0.02, "below_conduction_band_eV": 1.65}, {"charges": "0/-1", "above_valence_band_eV": 0.68, "below_conduction_band_eV": 0.99}]}, "structure": {"cell": {"a": 7.114, "b": 11.495, "c": 11.83, "alpha": 68.08, "beta": 83.5, "gamma": 84.02}, "sites": [["Cu", "2i", 0.2294, 0.1176, 0.468], ["Cu", "2i", 0.2262, 0.823, 0.7524], ["P", "2i", 0.0542, 0.3203, 0.9201], ["P", "2i", 0.0547, 0.5482, 0.6916], ["P", "2i", 0.0619, 0.8305, 0.462], ["P", "2i", 0.0672, 0.1018, 0.2005], ["P", "2i", 0.1626, 0.8968, 0.2638], ["P", "2i", 0.1672, 0.6307, 0.5004], ["P", "2i", 0.1725, 0.1276, 0.0086], ["P", "2i", 0.1848, 0.355, 0.7338], ["P", "2i", 0.2258, 0.4393, 0.9776], ["P", "2i", 0.2491, 0.2044, 0.259], ["P", "2i", 0.2504, 0.9054, 0.5453], ["P", "2i", 0.239, 0.6117, 0.795], ["P", "2i", 0.4796, 0.4271, 0.2918], ["P", "2i", 0.4892, 0.6497, 0.0567], ["P", "2i", 0.4766, 0.9063, 0.2677], ["P", "2i", 0.4881, 0.1594, 0.5327], ["P", "2i", 0.4794, 0.6381, 0.5127], ["P", "2i", 0.4849, 0.1471, 0.0131], ["P", "2i", 0.4925, 0.8862, 0.7923], ["P", "2i", 0.5002, 0.6278, 0.2487]], "relaxed_in": "r²SCAN+rVV10", "starting_structure": "a calculated one from the Materials Project"}, "ground_state": {"method": "r²SCAN+rVV10", "program": "our DFT code", "energy_above_hull_meV_per_atom": 0, "magnetic_order": "none"}, "notes_on_the_results": {"notes": ["Charges from +3 to −1 were calculated, in a supercell of 88 atoms whose images lie 12.9 Å apart. There, at one mean-value k-point, away from Γ, VASP relaxed 17 defect structures with PBEsol, and then, with r²SCAN+rVV10, the best at each charge that the defect held. A relaxation stops, often at its first step in the second functional, once it is predicted to gain under 4 meV more in the first or 8 meV in the second, and that gain is counted. One that runs out of steps may have up to 50 meV left. The size correction (after Kumagai and Oba) uses a static permittivity of 7.8 to 12.4 by axis. Of three sites it is on the one that is lowest at a charge of +1, by 0.46 and 0.95 eV in PBEsol. Its other charges were started only there, and on another site its levels may differ. Of the 20 sites that P has, only three were calculated.", "VASP then ran HSE06 on three of the defect's structures and on the perfect cell, with the atoms held. Those are the states that were stable in r²SCAN or might become so, and the hybrid hasn't tested any other charge. The valence-band top is the perfect cell's highest level, moved by r²SCAN's step from its k-point to the true top, and the gap of 1.7 eV is HSE06's by our DFT code.", "As the Fermi level rises through the gap, the defect's charge goes from +1 to 0, then −1. (+1/0) lies 0.02 eV above the valence-band top and 1.65 eV below the conduction-band bottom. (0/−1) lies 0.68 eV above the valence-band top and 0.99 eV below the conduction-band bottom.", "Counting from the valence-band top, the study from r²SCAN+rVV10's energies, in the same gap, has (+1/0) at 0.27 eV; (0/−1) at 0.43 eV.", "At a charge of +1, one P atom nearby moves 1.0 Å, to lie between two empty sites, and then has 3 P at 2.23 to 2.32 Å, while one other P atom moves 0.8 Å away from the site. At a charge of 0, with one unpaired electron and 48% of the atoms' spin on two P, one P atom nearby moves 1.9 Å, into the empty site (so that the vacancy is then on that atom's site), and then has 3 P at 2.25 to 2.28 Å. At a charge of −1, one P atom nearby moves 1.9 Å, into the empty site (so that the vacancy is then on that atom's site), and then has 3 P at 2.27 Å.", "At a charge of 0 and −1 the vacancy has moved from the site that is named to a neighbouring one, which may be of another kind. Only the nearest neighbours are listed, so longer bonds may be left out.", "The level (+1/0) lies so near the valence-band top that the charge +1 may not be stable."], "on_the_method": {"known_error": "This sort of defect wasn't checked systematically, but donors' levels deeper than 0.1 eV were 0.3 eV from measured ones on average, and anion vacancies' 0.5 eV."}}, "run_times": {"this_property": ["Our DFT code, r²SCAN single point, 2 runs (44 atoms): 15 s (12 k-points) and 27 s (54 k-points) on 16 vCPUs (AMD EPYC).", "Our DFT code, r²SCAN single point with band energies, 3 runs (44 atoms, 12 k-points): from 28 s (bands at 45 k-points) to 51 s (bands at 84 k-points) on 16 vCPUs (AMD EPYC), summing to 1.9 min.", "Our DFT code, HSE06 single point with band energies (44 atoms, 8 k-points, bands at 5 k-points): 7.0 min on 32 vCPUs (AMD EPYC).", "Our DFT code, r²SCAN single point with band energies (44 atoms, 24 k-points, bands at 4 k-points): 15 s on 16 vCPUs (AMD EPYC).", "Our DFT code, r²SCAN DFPT Γ-point phonons, permittivity and Born charges with their ground state (44 atoms, 36 k-points, further k-points of its own for the field's response): 10 min on 16 vCPUs (AMD EPYC).", "pydefect, finite-size charge corrections, 18 runs: 2 to 3 s each on 4 vCPUs, summing to 42 s.", "Its runs, timed or not, include those on the perfect crystal, and the semilocal search for the defect's structures."]}}